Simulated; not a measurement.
{"formula": "BaSnO3", "space_group": "Pm-3m", "property": "lattice thermal conductivity", "of": {"temperature_K": 300}, "method": {"name": "the phonons' Boltzmann equation with three-phonon, four-phonon and isotope scattering, and wave-like tunnelling between branches, on forces from r²SCAN", "program": "The DFT code, phono3py 4.13 and FourPhonon 1.3, with our own scripts for the force constants", "known_error": "In our test of r²SCAN near 300 K on 44 crystals that are bonded in three dimensions, it lay typically 13% above single crystals' measured values and 50% above polycrystals', and one in ten was off by a factor of 2."}, "notes": ["The conductivity is a mean over directions, for the perfect lattice as it is at 0 K, whether or not that survives to this temperature.", "The force constants were fitted to the forces in 74 randomly displaced supercells, with Born charges found by perturbation theory with r²SCAN.", "The strongest bonds set the cubic forces' share, which says little of a loosely held atom.", "The carriers' medians are weighted by the heat that each mode carries, and that of the free path needn't be the product of the other two. These medians follow whichever modes still carry the heat, so more scattering can raise them.", "Branches are counted from the lowest at each wavevector.", "The phonons' mesh has 2,197 wavevectors, and a listed mode's share of the heat is that of all its equivalent wavevectors together. The modes nearest Γ also stand for the longer waves that the mesh misses, so their shares, and those of the lowest frequencies, depend on the mesh.", "Tunnelling between branches is in the conductivity, and is left out of the shares of the heat and of the medians. Tunnelling isn't calculated again for any figure in grains, with one isotope or without four-phonon scattering.", "The grains' walls are taken to scatter every phonon.", "Wavevectors q are in the reciprocal axes of the conventional cell.", "The values leave out spin–orbit coupling.", "The remaining notes are on the crystal's structure and ground state.", "The gap of an oxide of Zn, Cd, In or tetravalent Sn in r²SCAN is often half the real one."], "structure": {"cell": {"a": 4.131}, "sites": [["Ba", "1a", 0, 0, 0], ["Sn", "1b", 0.5, 0.5, 0.5], ["O", "3c", 0, 0.5, 0.5]], "relaxed_in": "r²SCAN", "starting_structure": "a measured one from the Crystallography Open Database"}, "values": {"conductivity_W_per_m_K": 8.4, "isotopically_pure_conductivity_W_per_m_K": 8.5, "conductivity_in_100_nm_grains_W_per_m_K": 6.1, "lattice_thermal_diffusivity_mm2_per_s": 3.5, "isochoric_heat_capacity_MJ_per_m3_K": 2.43, "heat_carriers": {"median_free_path_nm": 16, "median_speed_km_per_s": 3.3, "median_lifetime_ps": 6.7, "percent_of_heat_capacity_that_carries_half_the_heat": 2.5}, "frequency_below_which_heat_is_carried_cm-1": {"50%": 90, "90%": 264}, "percent_of_heat_by_frequency_cm-1": {"0 to 50": 22, "50 to 100": 31, "100 to 150": 13, "150 to 200": 16, "200 to 250": 6, "250 to 300": 5, "300 to 350": 2, "over 350": 4}, "percent_of_heat_by_branch": {"1": 15, "2": 18, "3": 25, "4": 6, "5": 10, "6": 8, "7 to 15": 18}, "modes_that_carry_the_most_heat": [{"branch": 3, "at": "q = (1/13, 0, 0)", "equivalent_wavevectors": 6, "frequency_cm-1": 39, "speed_km_per_s": 6.1, "lifetime_ps": 50, "percent_of_heat": 6.6}, {"branch": 3, "at": "q = (1/13, 1/13, 0)", "equivalent_wavevectors": 12, "frequency_cm-1": 55, "speed_km_per_s": 5.9, "lifetime_ps": 25, "percent_of_heat": 5.5}, {"branch": 3, "at": "q = (2/13, 1/13, 0)", "equivalent_wavevectors": 24, "frequency_cm-1": 83, "speed_km_per_s": 5.0, "lifetime_ps": 14, "percent_of_heat": 3.4}, {"branch": 2, "at": "q = (1/13, 1/13, 0)", "equivalent_wavevectors": 12, "frequency_cm-1": 33, "speed_km_per_s": 3.6, "lifetime_ps": 41, "percent_of_heat": 3.3}, {"branch": 2, "at": "q = (1/13, 0, 0)", "equivalent_wavevectors": 6, "frequency_cm-1": 24, "speed_km_per_s": 3.7, "lifetime_ps": 58, "percent_of_heat": 2.9}, {"branch": 1, "at": "q = (1/13, 0, 0)", "equivalent_wavevectors": 6, "frequency_cm-1": 24, "speed_km_per_s": 3.7, "lifetime_ps": 58, "percent_of_heat": 2.9}, {"branch": 3, "at": "q = (1/13, 1/13, 1/13)", "equivalent_wavevectors": 8, "frequency_cm-1": 67, "speed_km_per_s": 5.8, "lifetime_ps": 21, "percent_of_heat": 2.6}, {"branch": 3, "at": "q = (2/13, 1/13, 1/13)", "equivalent_wavevectors": 24, "frequency_cm-1": 90, "speed_km_per_s": 4.8, "lifetime_ps": 11, "percent_of_heat": 2.4}], "heat_capacity_weighted_anharmonic_linewidth_percent_of_frequency": 2.3, "cubic_forces_at_classical_thermal_displacements_percent_of_harmonic": 15, "four_phonon_percent_of_heat_carrying_phonons_scattering": 12, "tunnelling_percent_of_conductivity": 4}, "measured": ["The measured thermal conductivity of the lattice is 13.2 W/(m K), at 300 K, by the 3ω method, on a single crystal (quoted by Chen et al., The Journal of Physical Chemistry C, 2018).", "Defects scatter too, so a real sample's value tends to lie below a perfect crystal's.", "Measured: thermal conductivity 9.7 W/(m K) (cubic, ceramic, 298 K).", "Measured: thermal conductivity 9.7 W/(m K) (ceramic, 298 K, 95% dense, laser flash)."], "ground_state": {"method": "r²SCAN", "program": "dft", "energy_above_hull_meV_per_atom": 0, "magnetic_order": "none"}, "notes_on_the_results": {"notes": ["The conductivity would be 15% higher without four-phonon scattering, and 2% lower in the relaxation-time approximation.", "Our own correction for the longest sound waves, which phono3py's mesh samples poorly, gives 10% of the conductivity.", "A separate calculation of its harmonic spectrum, by frozen waves, found no imaginary mode at its own wavevectors."]}, "run_times": {"this_property": ["Drawing of randomly displaced supercells: 1 s on 4 vCPUs (AMD EPYC).", "r²SCAN single point, 74 runs: from 7 s (20 atoms, 18 k-points) to 24 s (30 atoms, 18 k-points) on 4 vCPUs (AMD EPYC), summing to 17 min.", "r²SCAN single point, 4 runs (30 atoms): from 12 s to 18 s (both of those: 36 k-points) on 16 vCPUs (AMD EPYC), summing to 57 s.", "r²SCAN DFPT permittivity and Born charges with their ground state (5 atoms, 256 k-points, 256-point k-mesh for the field's response in a reduced basis): 2.1 min on 4 vCPUs (Intel Xeon).", "phono3py and FourPhonon, phonon Boltzmann transport with three-phonon scattering and randomly sampled four-phonon processes, after a fit of force constants to given forces (5 atoms, 2,197 three-phonon q-points): 71 s on 16 vCPUs (AMD EPYC).", "Together these used 1.8 vCPU-hours."]}}